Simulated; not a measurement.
{"formula": "CuCdCr4Se8", "space_group": "F-43m", "property": "relaxed structure and formation energy", "method": {"name": "r²SCAN", "program": "dft", "known_error": "On magnetic metals in our tests, it missed measured formation enthalpies by 0.08 eV per atom and volumes by 2% on average. Its competing phases and elements may have used any of our builds. Put on one zero, their energies agreed within 0.13 meV per atom in nine of ten, but about one magnetic run in fifty ended in another state."}, "notes": ["A learned potential took the relaxation's first steps, and DFT finished it. No distortion of lower symmetry was looked for, except any that an order of spins or orbitals brings, so the crystal may be unstable against one.", "The hull is built from a list of measured and predicted phases of these elements, in the same method. Most of those were relaxed by a learned potential and then loosely by DFT, which in a few left the potential's cell as it was.", "In our tests the cohesive energies of 22 transition metals missed by 0.4 eV per atom on average, and a compound carries its elements' errors in proportion.", "The states at the Fermi level are averaged over about 0.1 eV.", "A label such as Se1 counts that element's sites, in the structure's order.", "Our list of phases has no other structure of this formula, so none was compared.", "Without a U, r²SCAN can turn an insulating sulfide or selenide with moments into a metal, as r²SCAN did GaV₄S₈ in our tests, though most such metals had no gap in HSE06 either.", "r²SCAN can give a metal moments that are too large, or that the real one lacks, and can choose the wrong order."], "values": {"formation_energy_eV_per_atom": -0.757, "energy_above_hull_meV_per_atom": 18, "cohesive_energy_eV_per_atom": 3.55, "band_gap_eV": 0.0, "states_at_fermi_level_per_eV_per_atom": 0.34, "unenhanced_sommerfeld_coefficient_mJ_per_K2_per_mol_of_atoms": 0.8, "density_g_per_cm3": 5.66, "volume_Å3_per_atom": 21.3, "magnetic_order": "ferromagnetic", "kind_of_order_is_decided_in_this_method": true, "net_moment_μB_per_formula_unit": 11.16, "dimensions_of_bonding": 3, "is_polar": false, "nearest_neighbours_Å": {"Cu–Se": 2.44, "Cr–Se": 2.53, "Cd–Se": 2.56}, "neighbours": {"Cu": "4 Se at 2.44 Å [CuSe₄ tetrahedron]", "Cd": "4 Se at 2.56 Å [CdSe₄ tetrahedron]", "Cr": "6 Se (3 at 2.53 and 3 at 2.55 Å) [CrSe₆ octahedron, angles 82 to 95°]", "Se1": "3 Cr at 2.53 Å and 1 Cd at 2.56 Å", "Se2": "1 Cu at 2.44 Å and 3 Cr at 2.55 Å"}, "shortest_distances_of_other_pairs_Å": {"Cr–Cr": 3.69}, "lowest_mixture_of_other_formulas": [{"formula": "CdCr2Se4", "space_group": "Fd-3m", "share_of_atoms": 0.5, "formation_energy_eV_per_atom": -0.84, "structure_is_from": "the Materials Project"}, {"formula": "CuCr2Se4", "space_group": "Fd-3m", "share_of_atoms": 0.5, "formation_energy_eV_per_atom": -0.709, "structure_is_from": "the Materials Project"}], "energy_above_that_mixture_meV_per_atom": 18}, "structure": {"cell": {"a": 10.604}, "sites": [["Cu", "4a", 0, 0, 0], ["Cd", "4c", 0.25, 0.25, 0.25], ["Cr", "16e", 0.6271, 0.6271, 0.6271], ["Se", "16e", 0.3895, 0.3895, 0.3895], ["Se", "16e", 0.8673, 0.8673, 0.8673]], "relaxed_in": "r²SCAN", "before_relaxation": {"source": "a calculated one, made by putting other elements into a structure from the Materials Project or the Crystallography Open Database and relaxing it with the learned potential PET-OMat", "space_group": "F-43m", "cell": {"a": 10.642}, "sites": [["Cu", "4a", 0, 0, 0], ["Cd", "4c", 0.25, 0.25, 0.25], ["Cr", "16e", 0.6275, 0.6275, 0.6275], ["Se", "16e", 0.3905, 0.3905, 0.3905], ["Se", "16e", 0.8664, 0.8664, 0.8664]]}}, "notes_on_the_results": {"notes": ["Through its 4 Se, Cu shares corners with 12 Cr. Through its 4 Se, Cd shares corners with 12 Cr. Through its 6 Se, Cr shares edges with 6 Cr, and corners with 3 Cu and 3 Cd.", "The formation energy is relative to fcc Cu, hcp Cd, antiferromagnetic bcc Cr and trigonal Se.", "Its Fermi level lies about 0.4 eV below a gap of about 0.6 eV, with 1 hole between them for every 14 atoms."]}, "run_times": {"relaxation_and_ground_state": ["The learned potential PET-OMat, first guess at the structure, which DFT may not use (14 atoms): 9 s on 4 vCPUs (AMD EPYC).", "r²SCAN single point, 3 runs (14 atoms): from 17 s (3×3×3 k-mesh, spin-polarised) to 54 s (6×6×6 k-mesh, spin-polarised, light settings) on 4 vCPUs (Intel Xeon), summing to 99 s.", "r²SCAN single point, 8 runs (spin-polarised): from 25 s (14 atoms, 8×8×8 k-mesh) to 86 s (28 atoms, 108 k-points, light settings) on 16 vCPUs (Intel Xeon), summing to 6.3 min.", "r²SCAN relaxation, 2 runs (spin-polarised, 5 steps): 36 s (14 atoms, 5×5×5 k-mesh) and 44 s (28 atoms, 64 k-points) on 16 vCPUs (Intel Xeon).", "r²SCAN single point with band energies, 2 runs (14 atoms, 8×8×8 k-mesh, spin-polarised): 21 s (bands at 2 k-points) and 30 s (bands at 47 k-points) on 16 vCPUs (Intel Xeon).", "Together these used 2.4 vCPU-hours."]}}